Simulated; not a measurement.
{"formula": "Ba3Hf2O7", "space_group": "I4/mmm", "property": "shifts of the vibrations at Γ with pressure", "method": {"name": "harmonic modes at Γ, from force constants by perturbation theory in r²SCAN, in cells with 2% less and more volume, with the shape and atoms relaxed", "program": "The DFT code, with our own scripts for the modes and their slopes", "known_error": "In our tests on 14 insulators without moments, half of 62 measured slopes, all under 10 cm⁻¹ per GPa, were met within 0.4, and nine in ten within 1.1."}, "notes": ["A Grüneisen parameter is −d ln ν/d ln V, and a slope is that times the frequency over the bulk modulus, both at zero pressure and 0 K.", "In our tests, two codes' Grüneisen parameters differed by up to 0.15 for lines above 170 cm⁻¹, and mostly by up to 0.4 for those from 90 to 150, and none under 90 was compared. For a line near 90 cm⁻¹ that pressure softens fast, they were −5.9 and −4.4.", "Polar modes are taken at their transverse frequencies.", "The values leave out spin–orbit coupling.", "The remaining notes are on the crystal's structure and ground state.", "The gap in r²SCAN is typically 20 to 30% too narrow, by our tests."], "values": {"highest_mode_slope_cm-1_per_GPa": 7.0, "highest_mode_gruneisen_parameter": 1.39, "least_gruneisen_parameter_of_modes_from_50_cm-1": -0.11, "modes": [{"frequency_cm-1": 64, "symmetry": "Eg", "allowed_in": "Raman", "gruneisen_parameter": 1.2, "slope_cm-1_per_GPa": 0.6, "kinetic_energy_and_motion": "Ba 56%, Hf 38%"}, {"frequency_cm-1": 80, "symmetry": "Eu", "allowed_in": "infrared", "gruneisen_parameter": 2.7, "slope_cm-1_per_GPa": 1.6, "kinetic_energy_and_motion": "Ba 98%"}, {"frequency_cm-1": 108, "symmetry": "Eu", "allowed_in": "infrared", "gruneisen_parameter": 3.1, "slope_cm-1_per_GPa": 2.5, "kinetic_energy_and_motion": "Ba 53%, Hf 26%, O 22%"}, {"frequency_cm-1": 109, "symmetry": "Eg", "allowed_in": "Raman", "gruneisen_parameter": 2.8, "slope_cm-1_per_GPa": 2.3, "kinetic_energy_and_motion": "Hf 43%, Ba 42%"}, {"frequency_cm-1": 126, "symmetry": "A2u", "allowed_in": "infrared", "gruneisen_parameter": 2.8, "slope_cm-1_per_GPa": 2.6, "kinetic_energy_and_motion": "Ba 59%, Hf 30%"}, {"frequency_cm-1": 131, "symmetry": "A1g", "allowed_in": "Raman", "gruneisen_parameter": 3.1, "slope_cm-1_per_GPa": 3.1, "kinetic_energy_and_motion": "Ba 68%, Hf 24%"}, {"frequency_cm-1": 139, "symmetry": "A2u", "allowed_in": "infrared", "gruneisen_parameter": 1.9, "slope_cm-1_per_GPa": 2.0, "kinetic_energy_and_motion": "Ba 92%"}, {"frequency_cm-1": 154, "symmetry": "A1g", "allowed_in": "Raman", "gruneisen_parameter": 1.7, "slope_cm-1_per_GPa": 1.9, "kinetic_energy_and_motion": "Hf 62%, Ba 31%"}, {"frequency_cm-1": 177, "symmetry": "Eu", "allowed_in": "infrared", "gruneisen_parameter": 0.95, "slope_cm-1_per_GPa": 1.2, "kinetic_energy_and_motion": "O 76%, Hf 22%"}, {"frequency_cm-1": 202, "symmetry": "Eg", "allowed_in": "Raman", "gruneisen_parameter": 0.8, "slope_cm-1_per_GPa": 1.2, "kinetic_energy_and_motion": "O 85%"}, {"frequency_cm-1": 218, "symmetry": "Eu", "allowed_in": "infrared", "gruneisen_parameter": 0.76, "slope_cm-1_per_GPa": 1.2, "kinetic_energy_and_motion": "O 90%"}, {"frequency_cm-1": 229, "symmetry": "Eg", "allowed_in": "Raman", "gruneisen_parameter": 0.7, "slope_cm-1_per_GPa": 1.2, "kinetic_energy_and_motion": "O 96%"}, {"frequency_cm-1": 247, "symmetry": "B2u", "allowed_in": "neither Raman nor infrared", "gruneisen_parameter": -0.11, "slope_cm-1_per_GPa": -0.2, "kinetic_energy_and_motion": "O 100%"}, {"frequency_cm-1": 257, "symmetry": "Eu", "allowed_in": "infrared", "gruneisen_parameter": 0.4, "slope_cm-1_per_GPa": 0.8, "kinetic_energy_and_motion": "O 100%"}, {"frequency_cm-1": 262, "symmetry": "B1g", "allowed_in": "Raman", "gruneisen_parameter": 0.03, "slope_cm-1_per_GPa": 0.1, "kinetic_energy_and_motion": "O 100%"}, {"frequency_cm-1": 267, "symmetry": "A2u", "allowed_in": "infrared", "gruneisen_parameter": 0.43, "slope_cm-1_per_GPa": 0.8, "kinetic_energy_and_motion": "O 74%, Hf 26%"}, {"frequency_cm-1": 409, "symmetry": "A1g", "allowed_in": "Raman", "gruneisen_parameter": 0.33, "slope_cm-1_per_GPa": 1.0, "kinetic_energy_and_motion": "O 91%"}, {"frequency_cm-1": 463, "symmetry": "A2u", "allowed_in": "infrared", "gruneisen_parameter": 1.69, "slope_cm-1_per_GPa": 5.8, "kinetic_energy_and_motion": "O 99%; stretches Hf–O"}, {"frequency_cm-1": 519, "symmetry": "Eg", "allowed_in": "Raman", "gruneisen_parameter": 2.14, "slope_cm-1_per_GPa": 8.3, "kinetic_energy_and_motion": "O 99%; stretches Hf–O"}, {"frequency_cm-1": 525, "symmetry": "Eu", "allowed_in": "infrared", "gruneisen_parameter": 2.05, "slope_cm-1_per_GPa": 8.0, "kinetic_energy_and_motion": "O 99%; stretches Hf–O"}, {"frequency_cm-1": 549, "symmetry": "A1g", "allowed_in": "Raman", "gruneisen_parameter": 1.04, "slope_cm-1_per_GPa": 4.3, "kinetic_energy_and_motion": "O 94%; stretches Hf–O"}, {"frequency_cm-1": 673, "symmetry": "A2u", "allowed_in": "infrared", "gruneisen_parameter": 1.39, "slope_cm-1_per_GPa": 7.0, "kinetic_energy_and_motion": "O 99%; stretches Hf–O"}], "bulk_modulus_GPa": 134, "percent_change_of_axes_for_1_percent_of_volume": {"a": 0.31, "c": 0.39}}, "structure": {"cell": {"a": 4.174, "c": 21.815}, "sites": [["Ba", "2a", 0, 0, 0], ["Ba", "4e", 0, 0, 0.1861], ["Hf", "4e", 0, 0, 0.4032], ["O", "2b", 0, 0, 0.5], ["O", "4e", 0, 0, 0.3078], ["O", "8g", 0, 0.5, 0.0958]], "relaxed_in": "r²SCAN", "starting_structure": "a calculated one from the Materials Project"}, "ground_state": {"method": "r²SCAN", "program": "dft", "energy_above_hull_meV_per_atom": 0, "magnetic_order": "none"}, "notes_on_the_results": {"notes": ["A separate calculation of its harmonic spectrum, by frozen waves, found no imaginary mode at its own wavevectors."]}, "run_times": {"this_property": ["r²SCAN relaxation in a fixed cell, 5 runs (12 atoms, 243 k-points): from 4 s (2 steps) to 11 s (5 steps) on 16 vCPUs, summing to 42 s.", "r²SCAN DFPT Γ-point phonons with their ground state, 3 runs (12 atoms, 64 k-points): 10 to 20 s each on 16 vCPUs, summing to 50 s.", "Together these used 25 vCPU-minutes."]}}